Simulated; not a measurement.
{"formula": "V3Cr4Mn", "space_group": "P4/mmm", "property": "Bader charges", "method": {"name": "r²SCAN, with Bader's analysis of the density", "program": "our DFT code", "known_error": "In our tests on over 100 crystals, our DFT code's and VASP's mean charges of an element differed by 0.01 e in the median, and by about 0.3 e at most, in perchlorates, where our DFT code's match a calculation with all the electrons."}, "notes": ["Sites are numbered by element in the order of the structure's list, and are given only where an element's atoms differ by 0.05 e or more.", "A Bader charge is not an oxidation state: in a salt it's usually smaller, and in an alloy it also counts how the atoms share the space.", "Our own script averages the atoms' charges, and gives any maximum of the density on a bond between two like atoms of a non-metal or metalloid to those atoms.", "Electrons between the atoms, as in an electride, count as an atom's unless the density has a maximum there.", "The remaining notes are on the crystal's structure and ground state.", "r²SCAN puts the magnetic metals Cr, Fe and Co too low in energy beside many of their compounds, so one that has been made can seem unstable, most of all where that element is among its competing phases.", "r²SCAN can give a metal moments that are too large, or that the real one lacks, and can choose the wrong order."], "structure": {"cell": {"a": 2.96, "c": 11.823}, "sites": [["V", "1a", 0, 0, 0], ["V", "2g", 0, 0, 0.2469], ["Cr", "2h", 0.5, 0.5, 0.1252], ["Cr", "2h", 0.5, 0.5, 0.3736], ["Mn", "1b", 0, 0, 0.5]], "relaxed_in": "r²SCAN", "starting_structure": "a calculated one from the Alexandria database"}, "values": {"mean_charges_e": {"V": 0.45, "Cr": -0.29, "Mn": -0.21}, "charges_of_unlike_sites_e": {"Cr1": -0.42, "Cr2": -0.15}, "mean_basin_volumes_Å3": {"V": 11.6, "Cr": 13.8, "Mn": 13.7}}, "ground_state": {"method": "r²SCAN", "program": "our DFT code", "energy_above_hull_meV_per_atom": 49, "magnetic_order": "ferrimagnetic"}, "run_times": {"this_property": ["Our DFT code, r²SCAN single point with Bader charges (8 atoms, 1,152 k-points, spin-polarised): 1.7 min on 4 vCPUs (AMD EPYC)."]}}